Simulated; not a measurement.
{"title": "First ligand exchange, on β-Si₃N₄(0001) with 6.0 NH₂ and 6.0 NH per nm²: B(NMe₂)₃ binds at N–H and loses NMe₂ as HNMe₂", "sort": "first ligand exchange", "process": "Steps of this sort occur in a precursor's half-cycle of atomic layer deposition. These molecules and this surface are one of many combinations that were calculated for comparison, and need not be a working process.", "equation": "N–H* + B(NMe₂)₃ → N–B(NMe₂)₂* + HNMe₂", "notation": "A star marks what is bound to the surface. NMe₂ is dimethylamido.", "surface": "β-Si₃N₄(0001) with 6.0 NH₂ and 6.0 NH per nm²", "molecules": ["B(NMe₂)₃, tris(dimethylamino)borane", "HNMe₂, dimethylamine"], "series": [{"series": "on several surfaces: B(NMe₂)₃ binds at X–H and loses NMe₂ as HNMe₂", "what_changes": "the surface", "here": "β-Si₃N₄(0001) with 6.0 NH₂ and 6.0 NH per nm²"}, {"series": "on β-Si₃N₄(0001) with 6.0 NH₂ and 6.0 NH per nm²: M(NMe₂)₃ binds at N–H and loses NMe₂ as HNMe₂", "what_changes": "the central atom M", "here": "B"}, {"series": "on β-Si₃N₄(0001) with 6.0 NH₂ and 6.0 NH per nm²: BL₃ binds at N–H and loses L as HL", "what_changes": "the ligand L", "here": "NMe₂"}], "method": {"slab": "The slab was cut from the bulk crystal, with five atomic planes. Its lowest layers are held at the bulk's places, and their cut bonds are capped with H. Its top was annealed with the learned potential PET-MAD-S 1.6, and r²SCAN+rVV10 then chose among several forms. The cell has r²SCAN+rVV10's own lattice constants. The crystal's own narrow channels run straight through the slab, to its held back. For this record DFT relaxed all but the 60 held atoms of the slab's 159 (Si₄₅N₆₉H₄₅), in a periodic cell of 13.16 by 13.16 Å at 120° (1.50 nm²) that is 27.5 Å high. Any DFT that went into making the slab beforehand, as for its lattice constants, was done in our DFT code, another plane-wave PAW code.", "dft": "Plane-wave PAW DFT in VASP 6.6.1, with a cutoff of 500 eV, the Γ point alone, Gaussian smearing of 0.01 eV and a dipole correction. Each gas is one molecule in a box, at the same cutoff. The PAW datasets are VASP's B_GW, C_GW_new, H_GW, N_GW_new and Si, whose projectors are applied in real space on slabs. Structures were converged on r²SCAN+rVV10's own forces, to 0.03 eV/Å unless a doubt says otherwise, by our optimiser, in which a learned potential only chooses the next point. Each energy is then a single point from a fresh start, with its total moment held at a whole number. Where a closed shell on a slab had orbitals that polarise easily, or a narrow gap, a start with opposed moments was tried too, and a triplet if that won, if the gap was narrow or, in r²SCAN+rVV10, if one atom had filled and empty levels close together. A molecule with a small gap was tried at other total moments. Other methods began from r²SCAN+rVV10's moments, and on a slab kept an open shell's total. The lowest state is given, and that search can miss a lower one. The values in HSE06-D3(BJ), rev-vdW-DF2 and RPBE are such single points on r²SCAN+rVV10's structures, and not those methods' own minima or saddles. RPBE has no dispersion term, so can put a state that dispersion binds, as it does a large adsorbed molecule, far too high. Short launches in RPBE start each run, seed its spins, and print the charges of r²SCAN+rVV10's orbitals, which they then hold still. Their energies and forces, of which VASP can warn, aren't used.", "search": "Paths were searched with the potential PET-MAD (PET-MAD-S 1.6, learned from r²SCAN without spin), with D3(BJ) added. From 8 choices of reacting atoms it relaxed 248 poses with the bonds half made, tried to climb from 34 of them to saddles, and drove the bonds from 20 other starts, and found 42 paths, repeats included. The choices were of these sorts: at an NH₂ bonded to one Si, with that group's own hydrogen; at an NH bonded to two Si, with that group's own hydrogen; at an NH₂ bonded to one Si, with the proton of a neighbour, an NH bonded to two Si; at an NH bonded to two Si, with the proton of a neighbour, an NH₂ bonded to one Si. A second learned potential made 155 further searches for saddles and relaxed 200 poses of the adsorbed gas. 7 of the lowest paths were then tried in DFT. The record gives one that runs downhill from the gas if there is one, and otherwise the lowest, preferring those without side reactions. Each saddle has a negative curvature in DFT, and was followed down on both sides. A lower path, or another reaction altogether, may exist. Any barrier between the gas and the path's start wasn't searched for in DFT.", "clusters": "A value “on a cluster” is the slab's in HSE06-D3(BJ), plus the named method's less HSE06-D3(BJ)'s on C6H23BN4Si, which is cut from each structure around the reacting atoms, with H on its 3 cut bonds. A gas is its own cluster. Those runs are PySCF's, all-electron and scalar-relativistic (X2C), with density fitting and no counterpoise correction. The functionals are in x2c-TZVPPall with added diffuse functions, and the VV10 and rVV10 terms are evaluated on densities that were converged without them. Whatever the cluster leaves out, such as most of a molecule's binding by dispersion, stays the hybrid's. As a test of the cut, the change from r²SCAN+rVV10 to HSE06-D3(BJ) in the barrier differs by 0.06 eV between cluster and slab, or 3% of that value. In six other cases, ωB97M-V's values on a cluster lay a mean 0.07 eV (6%) from its values on the whole slab in our DFT code, mostly binding more, and 0.19 eV (25%) for one adsorption.", "zero_point_terms": "They are harmonic, from the vibrations of 16 atoms at and around the reacting bonds, with all the others held. Each is for r²SCAN+rVV10's own states, and needn't suit a method whose value is between others. None is given for a value whose free molecule isn't wholly among those atoms. DFT's are from central differences of 0.03 Å, which soften the turning of an X–H, so that a free H₂'s or HF's reads up to about 200i cm⁻¹. "}, "known_errors": ["This sort of step missed our check against measurements. Against 4 measured apparent activation energies, of silanes with silica's OH and of water with Al–CH₃, with zero-point terms added, r²SCAN+rVV10 was off by 0.27 eV on average (31% of their mean size), and too low in 2. On the same structures the error was 0.26 eV (30%) in HSE06-D3(BJ), 0.28 eV (33%) in rev-vdW-DF2, 0.48 eV (56%) in RPBE. Of 5 differences over 0.3 eV between those cases, r²SCAN+rVV10 had the right sign in 3, and was off by 0.45 eV (55%) on average. One reference was measured in supercritical CO₂, and one is our slope through two measured rates. No barrier of a metal precursor, or on a nitride, was checked. As a rough test of energies, one molecule's ligand exchanges in r²SCAN+rVV10 released this share of a whole cycle's measured heat, which includes the film's condensation: 72% for Al₂O₃. These checks, and any counts of repeated searches, are from calculations in our DFT code, another code. On our DFT code's structures for 81 cases, VASP's barriers and energies differed from that code's by a mean 0.016 eV in r²SCAN+rVV10 (1.4% of their mean size), by 0.009 eV or less in HSE06-D3(BJ) and RPBE (under 1%), and by 0.031 eV in rev-vdW-DF2 (3%). In the 38 quickest of 64 cases that were repeated whole, r²SCAN+rVV10's values differed by a median 0.013 eV (1%). But three of those searches ended with another path or site, and had values up to fourfold, or 1.5 eV, apart.", "In 97 random steps of this kind, searched with one potential, a second search with twice the tries found a path more than 0.1 eV lower, or one with no barrier, in 16, where barriers averaged 0.9 eV. Three slower ones hadn't ended, and neither search can find a mechanism that wasn't among its routes.", "In our DFT code, a finer k-mesh moved barriers and reaction energies by under 0.01 eV on average (under 1%), and by 0.17 eV at most.", "Energies are electronic ones, extrapolated to no smearing, with no zero-point, thermal or entropy terms and no spin–orbit coupling. They hold for this slab and coverage, and the slab's size wasn't varied for this case."], "reacting_bonds": {"site_and_mechanism": "at an NH₂ bonded to one Si, with that group's own hydrogen", "bonds_to_form": ["H137–N162", "B160–N134"], "bonds_to_break": ["N134–H137"], "bonds_free_to_break_or_stay": ["B160–N162"]}, "outcome": "One saddle was found on the path.", "values": [{"quantity": "barrier", "definition": "The energy of the saddle less that of the adsorbed complex. The path itself starts 0.17 eV above the latter, and no barrier between those two was calculated.", "eV": {"r²SCAN+rVV10": 2.13, "HSE06-D3(BJ)": 2.12, "rev-vdW-DF2": 2.1, "RPBE": 2.66, "ωB97M-V on a cluster": 2.18}, "agreement": "The slab's 3 methods with dispersion span 0.03 eV, or 1% of r²SCAN+rVV10's value.", "zero_point_term_to_add_eV": {"r²SCAN+rVV10": -0.1}}, {"quantity": "saddle's energy from the gas", "definition": "The energy of the saddle less that of the reactants apart. It's negative where the saddle lies below the gas's level.", "eV": {"r²SCAN+rVV10": 1.33, "HSE06-D3(BJ)": 1.34, "rev-vdW-DF2": 1.4, "RPBE": 3.13, "ωB97M-V on a cluster": 1.39}, "agreement": "The slab's 3 methods with dispersion agree on the sign, and span 0.07 eV, or 5% of r²SCAN+rVV10's value. RPBE, without dispersion, has the same sign as r²SCAN+rVV10."}, {"quantity": "reverse barrier", "definition": "The energy of the saddle less that of the path's end.", "eV": {"r²SCAN+rVV10": 1.75, "HSE06-D3(BJ)": 1.81, "rev-vdW-DF2": 1.69, "RPBE": 2.24, "ωB97M-V on a cluster": 1.84}, "agreement": "The slab's 3 methods with dispersion span 0.12 eV, or 7% of r²SCAN+rVV10's value.", "zero_point_term_to_add_eV": {"r²SCAN+rVV10": -0.08}}, {"quantity": "largest rise", "definition": "Each method's own largest rise from one state to a later one, between the reactants and the products, among the states that it calculated. In r²SCAN+rVV10 it's from the adsorbed complex to the saddle.", "eV": {"r²SCAN+rVV10": 2.13, "HSE06-D3(BJ)": 2.12, "rev-vdW-DF2": 2.1, "RPBE": 3.13, "ωB97M-V on a cluster": 2.18}, "agreement": "The slab's 3 methods with dispersion span 0.03 eV, or 1% of r²SCAN+rVV10's value.", "zero_point_term_to_add_eV": {"r²SCAN+rVV10": -0.1}}, {"quantity": "adsorption energy", "definition": "The energy of the adsorbed complex less that of the reactants apart. It's negative where the gas binds, before it reacts. Only places near the reacting sites were searched.", "eV": {"r²SCAN+rVV10": -0.8, "HSE06-D3(BJ)": -0.77, "rev-vdW-DF2": -0.7, "RPBE": 0.47, "ωB97M-V on a cluster": -0.78}, "agreement": "The slab's 3 methods with dispersion agree on the sign, and span 0.10 eV, or 13% of r²SCAN+rVV10's value. RPBE, without dispersion, has the opposite sign to r²SCAN+rVV10."}, {"quantity": "reaction energy", "definition": "The energy of the products apart less that of the reactants apart. It's negative where the step releases energy. The surface after was relaxed from this path's end, and may not be in its lowest form.", "eV": {"r²SCAN+rVV10": -0.05, "HSE06-D3(BJ)": -0.12, "rev-vdW-DF2": 0.03, "RPBE": 0.68, "ωB97M-V on a cluster": -0.09}, "agreement": "The slab's 3 methods with dispersion lie on both sides of zero, and span 0.15 eV. RPBE, without dispersion, has the opposite sign to r²SCAN+rVV10."}, {"quantity": "reaction energy before anything leaves", "definition": "The energy of the path's end less that of the reactants apart.", "eV": {"r²SCAN+rVV10": -0.42, "HSE06-D3(BJ)": -0.46, "rev-vdW-DF2": -0.29, "RPBE": 0.89, "ωB97M-V on a cluster": -0.45}, "agreement": "The slab's 3 methods with dispersion agree on the sign, and span 0.17 eV, or 40% of r²SCAN+rVV10's value. RPBE, without dispersion, has the opposite sign to r²SCAN+rVV10."}, {"quantity": "desorption energy of what leaves", "definition": "The energy of the products apart less that of the path's end. It includes the surface's relaxation afterwards, and no barrier to it was searched for.", "eV": {"r²SCAN+rVV10": 0.37, "HSE06-D3(BJ)": 0.35, "rev-vdW-DF2": 0.32, "RPBE": -0.22, "ωB97M-V on a cluster": 0.36}, "agreement": "The slab's 3 methods with dispersion agree on the sign, and span 0.05 eV, or 14% of r²SCAN+rVV10's value. RPBE, without dispersion, has the opposite sign to r²SCAN+rVV10.", "zero_point_term_to_add_eV": {"r²SCAN+rVV10": -0.01}}], "rate_constants": {"about": "log₁₀ of rates in s⁻¹ over one saddle at one site, by harmonic transition-state theory. Each takes its method's energies, and r²SCAN+rVV10's quantum vibrations of the atoms that the zero-point terms cover, with those under 50 cm⁻¹ raised to that. The spread is that of the methods with dispersion. It isn't the whole error, since tunnelling, other paths, anharmonic motion and the other atoms' entropy are left out. None is given where a barrier is too low for the theory, or from a molecule that the method binds by under 3kT. They haven't been checked against measurements, and aren't rates of growth or etching.", "tables": [{"of": "From the adsorbed complex over the saddle. The molecule can desorb instead, so this doesn't rank gases by how readily they react.", "rates": [{"celsius": 100, "log10_per_second": {"r²SCAN+rVV10": -15.2, "HSE06-D3(BJ)": -15.0, "rev-vdW-DF2": -14.7, "RPBE": null, "ωB97M-V on a cluster": -15.8}, "spread_in_decades": 1.1}, {"celsius": 200, "log10_per_second": {"r²SCAN+rVV10": -9.5, "HSE06-D3(BJ)": -9.3, "rev-vdW-DF2": -9.1, "RPBE": null, "ωB97M-V on a cluster": -9.9}, "spread_in_decades": 0.8}, {"celsius": 300, "log10_per_second": {"r²SCAN+rVV10": -5.7, "HSE06-D3(BJ)": -5.5, "rev-vdW-DF2": -5.4, "RPBE": null, "ωB97M-V on a cluster": -6.1}, "spread_in_decades": 0.7}, {"celsius": 400, "log10_per_second": {"r²SCAN+rVV10": -3.0, "HSE06-D3(BJ)": -2.9, "rev-vdW-DF2": -2.8, "RPBE": null, "ωB97M-V on a cluster": -3.4}, "spread_in_decades": 0.6}]}, {"of": "Backwards from the path's end over the saddle. The molecule can desorb instead, so this doesn't rank gases by how readily they react.", "rates": [{"celsius": 100, "log10_per_second": {"r²SCAN+rVV10": -11.8, "HSE06-D3(BJ)": -12.6, "rev-vdW-DF2": -11.0, "RPBE": null, "ωB97M-V on a cluster": -13.1}, "spread_in_decades": 2.1}, {"celsius": 200, "log10_per_second": {"r²SCAN+rVV10": -7.1, "HSE06-D3(BJ)": -7.7, "rev-vdW-DF2": -6.5, "RPBE": null, "ωB97M-V on a cluster": -8.1}, "spread_in_decades": 1.6}, {"celsius": 300, "log10_per_second": {"r²SCAN+rVV10": -4.1, "HSE06-D3(BJ)": -4.6, "rev-vdW-DF2": -3.6, "RPBE": null, "ωB97M-V on a cluster": -4.9}, "spread_in_decades": 1.3}, {"celsius": 400, "log10_per_second": {"r²SCAN+rVV10": -1.9, "HSE06-D3(BJ)": -2.4, "rev-vdW-DF2": -1.5, "RPBE": null, "ωB97M-V on a cluster": -2.6}, "spread_in_decades": 1.1}]}]}, "notes": ["A separate search over sites and conformers found no product of this equation alone that lies more than 0.05 eV below this path's.", "HSE06-D3(BJ)'s exact exchange is on VASP's coarser grid (PRECFOCK = Fast). "], "states": {"about": "All of these are r²SCAN+rVV10's, unless a key names another method. An atom's number is its place in the cell, and a bonded neighbour is any atom within about 1.3 times the sum of the covalent radii, which at a saddle can be a mere contact. Energies count from the surface before the step, with any arriving gas far away. An imaginary wavenumber is from DFT's curvature along a direction that the optimiser's model gave, so its size is roughly a lower limit. Stiff vibrations are the harmonic ones above 1300 cm⁻¹, of the atoms around the reacting bonds alone. A slab's gap and edges are those of the whole thin slab at its k-points, surface states and underside included, so they aren't the material's own. Where a molecule has no bound empty level, its LUMO is a state of its box. The dipole is the whole cell's, and is positive where its positive end is on top. Bader's charges are from VASP's smooth valence density, in basins that critic2 found, and in tests lay up to 0.23 e from those of our DFT code (about 6% of Si's, and 10% of H's). ", "in_order": [{"state": "the surface before the step", "is": "a minimum", "lengths_Å": {"N134–H137": 1.01}, "stiff_vibrations_per_cm": [1526, 3502, 3602], "bonded_neighbours_Å": {"N134": "H140 1.01, H137 1.01, Si86 1.73", "H137": "N134 1.01"}, "bader_charges_e": {"N134": -1.65, "H137": 0.41}, "gap_eV": {"r²SCAN+rVV10": 3.7, "HSE06-D3(BJ)": 4.14}, "band_edges_from_the_vacuum_eV": {"r²SCAN+rVV10": {"highest_filled": -4.24, "lowest_empty": -0.54}, "HSE06-D3(BJ)": {"highest_filled": -4.87, "lowest_empty": -0.73}}, "dipole_e_Å": 0.75}, {"state": "the arriving gas", "is": "a molecule of BC₆H₁₈N₃", "lengths_Å": {"B160–N162": 1.44}, "bonded_neighbours_Å": {"B160": "N162 1.44, N180 1.44, N171 1.44", "N162": "B160 1.44, C163 1.44, C161 1.44"}, "bader_charges_e": {"B160": 2.23, "N162": -1.54}, "homo_lumo_gap_eV": {"r²SCAN+rVV10": 4.55, "HSE06-D3(BJ)": 4.92}}, {"state": "the adsorbed complex", "is": "a minimum off the path, the lowest that was found with the gas whole, which may lie at another site", "energy_eV": -0.8, "lengths_Å": {"B160–N162": 1.44, "N180–H137": 2.31, "N162–H155": 2.31}, "bonded_neighbours_Å": {"H137": "N134 1.01", "H155": "N152 1.01", "B160": "N162 1.44, N171 1.44, N180 1.44", "N162": "B160 1.44, C163 1.45, C161 1.45", "N180": "B160 1.44, C179 1.45, C181 1.45"}, "bader_charges_e": {"H137": 0.44, "H155": 0.45, "B160": 2.22, "N162": -1.54, "N180": -1.54, "sum over the atoms from the gas": 0.01}, "gap_eV": {"r²SCAN+rVV10": 3.53, "HSE06-D3(BJ)": 3.93}, "dipole_e_Å": 0.87}, {"state": "the path's start", "is": "a minimum", "energy_eV": -0.63, "lengths_Å": {"H137–N162": 3.04, "B160–N134": 4.09, "N134–H137": 1.01, "B160–N162": 1.44}}, {"state": "the saddle", "is": "a saddle", "energy_eV": 1.33, "lengths_Å": {"H137–N162": 1.31, "B160–N134": 1.68, "N134–H137": 1.3, "B160–N162": 1.65}, "angles_deg": {"N134–H137–N162": 131, "B160–N162–H137": 69, "H137–N134–B160": 68, "N162–B160–N134": 90}, "imaginary_wavenumber_per_cm": 1332, "bonded_neighbours_Å": {"N134": "H140 1.02, H137 1.30, B160 1.68, Si86 1.76", "H137": "N134 1.30, N162 1.31", "B160": "N171 1.51, N180 1.52, N162 1.65, N134 1.68", "N162": "H137 1.31, C161 1.45, C163 1.46, B160 1.65"}, "bader_charges_e": {"N134": -1.83, "H137": 0.48, "B160": 2.24, "N162": -1.38}, "gap_eV": {"r²SCAN+rVV10": 3.2, "HSE06-D3(BJ)": 3.71}, "dipole_e_Å": 0.5}, {"state": "the path's end", "is": "a minimum", "energy_eV": -0.42, "lengths_Å": {"H137–N162": 1.02, "B160–N134": 1.44, "N134–H137": 4.28, "B160–N162": 4.24}, "bonded_neighbours_Å": {"N134": "H140 1.02, B160 1.44, Si86 1.73", "H137": "N162 1.02", "B160": "N171 1.43, N134 1.44, N180 1.47", "N162": "H137 1.02, C163 1.45, C161 1.45"}, "bader_charges_e": {"N134": -2.0, "H137": 0.42, "B160": 2.24, "N162": -1.16}, "gap_eV": {"r²SCAN+rVV10": 3.73, "HSE06-D3(BJ)": 4.19}, "dipole_e_Å": 0.59}, {"state": "the surface after the step", "is": "a minimum", "lengths_Å": {"B160–N134": 1.44}, "stiff_vibrations_per_cm": [1311, 1385, 3413], "bonded_neighbours_Å": {"N134": "H140 1.02, B160 1.44, Si86 1.73", "B160": "N171 1.43, N134 1.44, N180 1.47"}, "bader_charges_e": {"N134": -2.01, "B160": 2.24}, "gap_eV": {"r²SCAN+rVV10": 3.68, "HSE06-D3(BJ)": 4.09}, "band_edges_from_the_vacuum_eV": {"r²SCAN+rVV10": {"highest_filled": -4.28, "lowest_empty": -0.61}, "HSE06-D3(BJ)": {"highest_filled": -4.9, "lowest_empty": -0.8}}, "dipole_e_Å": 0.72}, {"state": "the leaving gas", "is": "a molecule of C₂H₇N", "lengths_Å": {"H137–N162": 1.01}, "bonded_neighbours_Å": {"H137": "N162 1.01", "N162": "H137 1.01, C163 1.45, C161 1.45"}, "bader_charges_e": {"H137": 0.4, "N162": -1.13}, "homo_lumo_gap_eV": {"r²SCAN+rVV10": 5.11, "HSE06-D3(BJ)": 5.6}}]}, "structures": {"about": "Positions in Å of the reacting groups and the atoms that hold them, with the vacuum along +z. The slab is periodic in its plane, so two bonded atoms may be printed a cell apart. The minima and saddles are r²SCAN+rVV10's.", "the path's start": "Si86 1.54 9.81 13.01; N134 2.11 8.97 14.41; H137 2.09 9.52 15.27; H140 1.76 8.04 14.57; B160 -0.01 7.46 17.56; C161 2.03 8.76 18.31; N162 1.41 7.68 17.59; C163 2.38 6.78 17.00; H164 2.60 9.43 17.65; H165 1.28 9.35 18.84; H166 2.74 8.37 19.06; H167 1.88 6.05 16.36; H168 2.96 6.23 17.76; H169 3.10 7.33 16.38; C170 -1.82 5.77 16.96; N171 -0.54 6.12 17.53; C172 0.11 5.00 18.17; H173 -1.73 4.89 16.30; H174 -2.57 5.52 17.73; H175 -2.21 6.59 16.36; H176 0.38 4.21 17.45; H177 -0.56 4.54 18.91; H178 1.01 5.33 18.69; C179 -0.57 9.90 17.07; N180 -0.91 8.59 17.58; C181 -2.20 8.57 18.23; H182 -1.37 10.29 16.42; H183 -0.42 10.64 17.88; H184 0.34 9.85 16.48; H185 -3.03 8.75 17.52; H186 -2.37 7.61 18.72; H187 -2.26 9.36 19.00", "the saddle": "Si86 1.49 9.83 13.09; N134 1.88 8.97 14.58; H137 3.08 9.12 15.05; H140 1.76 7.97 14.39; B160 1.87 9.17 16.25; C161 4.37 10.15 16.83; N162 3.52 9.11 16.28; C163 4.14 7.79 16.47; H164 5.33 10.20 16.30; H165 3.89 11.12 16.74; H166 4.59 9.97 17.89; H167 3.51 7.03 16.02; H168 4.26 7.56 17.53; H169 5.12 7.78 15.98; C170 0.03 7.39 16.53; N171 1.32 7.92 16.88; C172 1.57 7.73 18.29; H173 -0.02 6.31 16.76; H174 -0.81 7.85 17.08; H175 -0.16 7.51 15.46; H176 1.68 6.66 18.54; H177 0.76 8.12 18.93; H178 2.49 8.24 18.60; C179 -0.12 10.58 16.59; N180 1.34 10.53 16.70; C181 1.64 10.94 18.07; H182 -0.61 9.92 17.33; H183 -0.49 11.59 16.79; H184 -0.45 10.30 15.60; H185 0.99 10.44 18.81; H186 2.67 10.74 18.35; H187 1.47 12.02 18.18", "the path's end": "Si86 1.51 9.82 13.06; N134 1.96 8.98 14.50; H137 5.37 9.81 16.95; H140 2.01 7.98 14.33; B160 2.23 9.40 15.85; C161 6.67 11.36 17.18; N162 5.98 10.18 17.66; C163 6.91 9.16 18.11; H164 7.39 11.16 16.38; H165 5.94 12.09 16.81; H166 7.21 11.83 18.01; H167 6.38 8.25 18.39; H168 7.45 9.52 19.00; H169 7.68 8.89 17.36; C170 3.92 7.55 16.12; N171 3.14 8.64 16.66; C172 3.02 8.56 18.10; H173 4.88 7.45 16.64; H174 3.40 6.59 16.22; H175 4.14 7.70 15.06; H176 3.92 8.91 18.62; H177 2.84 7.51 18.41; H178 2.18 9.15 18.46; C179 0.16 10.50 16.71; N180 1.59 10.58 16.45; C181 2.27 11.42 17.41; H182 -0.07 9.96 17.64; H183 -0.29 11.50 16.81; H184 -0.35 10.00 15.88; H185 1.96 11.24 18.45; H186 3.35 11.26 17.36; H187 2.07 12.48 17.20"}, "run_times": ["search for the step's paths with the learned potential PET-MAD and D3(BJ) (187 atoms): 6,825 s on 16 vCPUs (Intel Xeon).", "first guesses at the step's saddles with the learned potential PET-MAD and D3(BJ) (187 atoms): 920 s on 16 vCPUs (AMD EPYC).", "searches for saddles and their ends with a learned potential, and not DFT, 3 runs (187 atoms): 21 to 344 s each on one shared H100.", "relaxations with a learned potential, and not DFT, 2 runs (177 to 187 atoms): 34 to 62 s each on one shared H100.", "checks of the proposed structures with the learned potential PET-MAD and D3(BJ), 2 runs (187 atoms): 65 to 395 s each on 8 vCPUs (AMD EPYC).", "search for the lowest product with the learned potential PET-MAD and D3(BJ) (187 atoms): 1,054 s on 16 vCPUs (AMD EPYC).", "single points of a molecule or a capped cluster in HSE06-D3(BJ), ωB97M-V, r²SCAN+rVV10, in a triple-zeta basis, in PySCF, 4 runs (7 to 28 atoms): 25 to 245 s each on 8 vCPUs (AMD EPYC).", "single points of a molecule or a capped cluster in HSE06-D3(BJ), ωB97M-V, r²SCAN+rVV10, in a triple-zeta basis, in PySCF, 3 runs (35 atoms): 228 to 268 s each on 16 vCPUs (AMD EPYC, Intel Xeon)."]}